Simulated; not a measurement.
{"formula": "Ba(BF4)2", "space_group": "C2/m", "property": "lattice thermal conductivity", "of": {"temperature_K": 600}, "method": {"name": "the phonons' Boltzmann equation by relaxation times, with three-phonon and isotope scattering, and wave-like tunnelling between branches, on forces from r²SCAN", "program": "The DFT code and phono3py 4.13, with our own scripts for the force constants", "known_error": "In our tests near 300 K, some in PBEsol, crystals that were too anharmonic for this method or had imaginary modes came out at 0.3 to 4 times the measured value."}, "notes": ["An element's sites are numbered in the order in which the structure lists them.", "Wavevectors q are in the reciprocal axes of the conventional cell.", "The remaining notes are on the crystal's structure and ground state.", "The gap of a halide in r²SCAN is typically 25 to 35% too narrow, by our tests."], "caution": "Some of these results are doubtful; see the notes after them.", "structure": {"cell": {"a": 12.531, "b": 5.024, "c": 4.746, "beta": 111.95}, "sites": [["Ba", "2a", 0, 0, 0], ["B", "4i", 0.3481, 0, 0.2873], ["F", "4i", 0.2293, 0, 0.1421], ["F", "4i", 0.4004, 0, 0.0686], ["F", "8j", 0.1153, 0.2711, 0.5345]], "relaxed_in": "r²SCAN", "starting_structure": "a measured one from the Crystallography Open Database"}, "values": {"conductivity_W_per_m_K": null}, "ground_state": {"method": "r²SCAN", "program": "dft", "energy_above_hull_meV_per_atom": 0, "magnetic_order": "none"}, "notes_on_the_results": {"notes": ["The conductivity isn't settled, since the fitted force constants give imaginary phonons, among them one of 5i cm⁻¹ at q = (1/3, 0, −1/12) (in the Brillouin zone of C2/m), moving the atoms mostly along b, with 52% of its kinetic energy on F (28% on F3 and 13% on F1) and 41% on Ba, which may be the fit's error or a real instability.", "With the imaginary modes simply left out, phono3py gives 1.1 W/(m K) at 600 K, as a mean over directions, with principal values from 0.71 to 1.4. That is by relaxation times and tunnelling, and without four-phonon scattering. It may be far off, and counts as no value. In our test in DFT, five real crystals with modes of up to 110i cm⁻¹ came out at 0.3 to 1.9 times their measured conductivities.", "A separate calculation of its harmonic spectrum, by frozen waves, found no imaginary mode at its own wavevectors."]}, "run_times": {"this_property": ["Drawing of randomly displaced supercells: 2 s on 4 vCPUs (AMD EPYC).", "r²SCAN single point, 102 runs: from 9 s (33 atoms, 2×2×2 k-mesh) to 20 s (55 atoms, 6 k-points) on 4 vCPUs (AMD EPYC), summing to 24 min.", "r²SCAN single point, 30 runs: from 5 s to 13 s (both of those: 55 atoms, 2×2×2 k-mesh) on 16 vCPUs, summing to 4.5 min.", "r²SCAN DFPT permittivity and Born charges with their ground state (11 atoms, 64 k-points, further k-points of its own for the field's response): 7 s on 16 vCPUs (AMD EPYC).", "phono3py, harmonic phonons, after a fit of force constants to given forces (11 atoms, 594 q-points): 50 s on 16 vCPUs (AMD EPYC).", "phono3py, phonon Boltzmann transport by relaxation times with three-phonon scattering, after a fit of force constants to given forces (11 atoms, 594 q-points): 2.4 min on 16 vCPUs (AMD EPYC).", "Together these used 3.7 vCPU-hours."]}}